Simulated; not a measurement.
{"formula": "Bi3TiTaO9", "space_group": "P2_1", "property": "band gap under pressure", "method": {"name": "r²SCAN, from cells of slightly less and more volume with the shape and atoms relaxed, at 0 K", "program": "dft", "known_error": "In our tests of r²SCAN on nine mostly stiff crystals without moments, the gap's dE/d ln V was on average 1.0 eV from the measured one and its dE/dP 7 meV per GPa, though a soft crystal's error per GPa can be many times that."}, "notes": ["The slopes leave out spin–orbit coupling, which can change them.", "The remaining notes are on the crystal's structure and ground state.", "With spin–orbit coupling a gap in r²SCAN is usually too narrow, so it needn't be nearer the real one than the gap without."], "caution": "Some of these results are doubtful; see the notes after them.", "values": {"gap_slope_with_pressure_meV_per_GPa": null, "gap_slope_with_log_volume_eV": null, "least_direct_gap_slope_with_log_volume_eV": null, "hydrostatic_bulk_modulus_GPa": 77.6}, "structure": {"cell": {"a": 5.39, "b": 5.445, "c": 12.974, "beta": 101.76}, "sites": [["Bi", "2a", 0.0257, 0, 0.1004], ["Bi", "2a", 0.2587, 0.0091, 0.501], ["Bi", "2a", 0.428, 0.9932, 0.8985], ["Ti", "2a", 0.3341, 0.5609, 0.6762], ["Ta", "2a", 0.1654, 0.5642, 0.3262], ["O", "2a", 0.0316, 0.5666, 0.1822], ["O", "2a", 0.0321, 0.7985, 0.631], ["O", "2a", 0.0965, 0.2993, 0.6324], ["O", "2a", 0.2395, 0.77, 0.9994], ["O", "2a", 0.2605, 0.2704, 0.9995], ["O", "2a", 0.3236, 0.6019, 0.4973], ["O", "2a", 0.3406, 0.5747, 0.8136], ["O", "2a", 0.3678, 0.8788, 0.3295], ["O", "2a", 0.4702, 0.3763, 0.3309]], "relaxed_in": "r²SCAN", "starting_structure": "a guess, made by putting other elements into another crystal's structure, and relaxing or resizing it with learned potentials"}, "ground_state": {"method": "r²SCAN", "program": "dft", "energy_above_hull_meV_per_atom": 0, "band_gap_eV": 3.09, "band_gap_with_spin_orbit_eV": 2.8, "magnetic_order": "none"}, "notes_on_the_results": {"notes": ["With 2% less and more volume (steps of 0.02 in ln V), and the shape and atoms relaxed, the pressure changes by +1.67 and −1.44 GPa, which is a bulk modulus of 77.6 GPa. Each 1% of volume changes a by 0.25%, b by 0.38% and c by 0.37%, and the angles too.", "The r²SCAN gap changes by +14 meV when squeezed and by −6 meV when stretched. Those make no single slope. The squeezed side alone gives a dE/d ln V of −0.71 eV and the stretched side −0.30, and neither counts as a result.", "The least direct gap changes by +28 meV when squeezed and by −18 meV when stretched. Those make no single slope. The squeezed side alone gives a dE/d ln V of −1.42 eV and the stretched side −0.90, and neither counts as a result.", "The remaining notes are on the crystal's structure and ground state.", "Without spin–orbit coupling, a wide gap in r²SCAN of an oxide of Bi is typically within about 10% of the measured edge of absorption."]}, "run_times": {"this_property": ["r²SCAN relaxation in a fixed cell, 7 runs (28 atoms, 112 k-points): from 65 s (5 steps) to 2.4 min (8 steps) on 16 vCPUs (AMD EPYC), summing to 12 min.", "r²SCAN single point with band energies, 3 runs (28 atoms, 30 k-points, bands at 43 k-points): 18 to 23 s each on 16 vCPUs (AMD EPYC), summing to 64 s.", "Together these used 3.5 vCPU-hours."]}}